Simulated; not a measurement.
{"formula": "ZrO2", "space_group": "P4_2/nmc", "property": "Seebeck coefficient against doping and temperature", "of": {"carriers": "holes"}, "method": {"name": "Boltzmann equation at a constant relaxation time, on HSE06's bands with spin–orbit coupling, as our own script fitted them to its levels and r²SCAN's", "program": "The DFT code and BoltzTraP2 26.3.1", "known_error": "In our only tests with gaps over 1 eV in r²SCAN, on three oxides and TiCoSb, whose gaps reach 2.2 eV, it fell short of all 14 measured coefficients, typically by a third."}, "notes": ["BoltzTraP2 interpolated the bands from 359 k-points that symmetry leaves distinct, and misses further points near the edges by about 1 meV.", "Each mass is that of one parabolic band with as many holes and the same conductivity or Seebeck coefficient.", "The values without an axis are for grains of all orientations side by side.", "While one sign of carrier conducts, the coefficient depends on how the relaxation time changes with energy, and not on its length. The second set of values has scattering in proportion to the density of states, which in doped crystals missed measurements by more, nearly always falling short, and sometimes had the wrong sign.", "Doping only moves the Fermi level in the static crystal's bands, which is crude at 10²¹ per cm³. Phonon drag and polarons are left out, and whether the crystal can be so doped or so heated isn't calculated.", "The remaining notes are on the crystal's structure and ground state.", "The gap in r²SCAN is typically 20 to 30% too narrow, by our tests."], "caution": "Some of these results are doubtful; see the notes after them.", "structure": {"origin_choice": 2, "cell": {"a": 3.601, "c": 5.228}, "sites": [["Zr", "2a", 0.75, 0.25, 0.75], ["O", "4d", 0.25, 0.25, 0.0532]], "relaxed_in": "r²SCAN", "starting_structure": "a calculated one from the Materials Project"}, "values": {"net_doping_per_cm3": [1e+18, 1e+19, 1e+20, 1e+21], "seebeck_coefficient_microvolt_per_K": {"300 K": [770, 572, 375, 187], "600 K": [858, 660, 461, 267], "900 K": [904, 706, 507, 311]}, "seebeck_coefficient_with_scattering_by_density_of_states_microvolt_per_K": {"300 K": [705, 507, 312, 137], "600 K": [810, 612, 415, 225], "900 K": [870, 671, 473, 279]}, "seebeck_coefficient_by_axis_microvolt_per_K": {"a": {"300 K": [773, 575, 378, 195], "600 K": [868, 670, 472, 277], "900 K": [911, 713, 515, 318]}, "c": {"300 K": [768, 570, 372, 182], "600 K": [849, 650, 452, 257], "900 K": [896, 698, 500, 303]}}, "conductivity_over_relaxation_time_1e18_per_ohm_m_s": {"300 K": [0.016, 0.16, 1.6, 15], "600 K": [0.014, 0.14, 1.4, 13], "900 K": [0.012, 0.12, 1.2, 12]}, "conductivity_over_relaxation_time_by_axis_1e18_per_ohm_m_s": {"a": {"300 K": [0.011, 0.11, 1.1, 10], "600 K": [0.0097, 0.097, 0.96, 9.5], "900 K": [0.0091, 0.091, 0.91, 9.0]}, "c": {"300 K": [0.027, 0.27, 2.7, 26], "600 K": [0.022, 0.22, 2.2, 21], "900 K": [0.019, 0.19, 1.9, 18]}}, "fermi_level_below_the_valence_band_top_eV": {"300 K": [-0.17, -0.11, -0.04, 0.03], "600 K": [-0.39, -0.27, -0.15, -0.03], "900 K": [-0.64, -0.46, -0.28, -0.09]}, "conductivity_mass_in_electron_masses": {"300 K": [1.7, 1.7, 1.8, 1.8], "600 K": [2.1, 2.1, 2.1, 2.1], "900 K": [2.3, 2.3, 2.3, 2.3]}, "seebeck_mass_in_electron_masses": {"300 K": [8.5, 8.5, 8.5, 8.6], "600 K": [8.4, 8.4, 8.4, 8.4], "900 K": [8.0, 8.0, 8.0, 8.0]}, "highest_power_factor_over_relaxation_time_1e10_W_per_m_K2_s": {"300 K": 54, "600 K": 95, "900 K": 120}, "doping_at_that_power_factor_per_cm3": {"300 K": 1e+21, "600 K": 1e+21, "900 K": 1e+21}, "seebeck_coefficient_at_that_power_factor_microvolt_per_K": {"300 K": 187, "600 K": 267, "900 K": 311}, "gap_of_these_bands_eV": 5.71}, "ground_state": {"method": "r²SCAN", "program": "dft", "energy_above_hull_meV_per_atom": 27, "magnetic_order": "none"}, "notes_on_the_results": {"notes": ["The bands are r²SCAN's, corrected by a fit to HSE06's own levels at 64 k-points. Near the edges the fit misses a point that is left out of it by about 3 meV, on average.", "The bands have a gap of 5.71 eV, against a gap of 4.60 eV in r²SCAN with spin–orbit coupling.", "Within 0.3 eV of their top, the valence bands have maxima at Z (one valley, shared by 2 bands), at a point near k = (0.22, 0.22, 0) (4 valleys), at A (one valley, shared by 2 bands, 0.06 eV lower), at a point near k = (0.08, 0.08, 0) (4 valleys, 0.12 eV lower) and further off at other points. Here k is in the reciprocal axes of the conventional cell. Valleys with a barrier of under 15 meV between them count as one.", "The highest power factor is sought among the dopings of 10¹⁷ to 10²¹ per cm³ that give the coefficient the carriers' own sign, and leave the Fermi level within 0.5 eV of the gap. At 300, 600 and 900 K it is still rising at one of those limits.", "The remaining notes are on the crystal's structure and ground state.", "The crystal lies 27 meV per atom above another structure of this formula, a measured one (COD 2300296) in space group P2_1/c."]}, "run_times": {"this_property": ["r²SCAN+SOC single point with band energies, 4 runs (6 atoms, 150 k-points): from 11 s (bands at 4 k-points) to 35 s (bands at 63 k-points) on 4 vCPUs, summing to 85 s.", "r²SCAN+SOC single point with band energies, 2 runs (6 atoms, 150 k-points): 13 s (bands at 111 k-points) and 18 s (bands at 205 k-points) on 16 vCPUs (AMD EPYC).", "Gaussian-process model of a hybrid's correction to the bands, 3 runs: 2 to 3 s each on 4 vCPUs (AMD EPYC), summing to 7 s.", "HSE06+SOC single point with band energies, 2 runs (6 atoms, 72 k-points, light settings): 1.9 min (bands at 20 k-points) and 4.2 min (bands at 28 k-points) on 16 vCPUs (AMD EPYC).", "BoltzTraP2, band interpolation and Boltzmann transport (6 atoms, 10 bands, 359 irreducible k-points): 13 s on 4 vCPUs (AMD EPYC).", "BoltzTraP2, band interpolation and search for valleys (6 atoms, 10 bands, 359 irreducible k-points): 5 s on 4 vCPUs (AMD EPYC).", "Together these used 1.9 vCPU-hours."]}}